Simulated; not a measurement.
{"formula": "YPtAl", "space_group": "Pnma", "property": "surface energy and work function", "of": {"face": "(0 0 1)", "termination": "Y, with Pt at 0.53 Å beneath it as cut"}, "method": {"name": "r²SCAN on a slab", "program": "dft", "known_error": "In our r²SCAN tests, work functions were 0.2 eV too low on average and up to 0.7 (37 faces of 16 crystals), and five elements' mean surface energies within 21% of measurement; compounds' are untested."}, "notes": ["The surface stress is rough: in our test on one face of a metal, it went from 0.8 to 1.9 N/m with the mesh and the thickness.", "The cut breaks 19.6 Y–Al (3.06 to 3.17 Å), 13.1 Y–Pt (3.03 Å), 6.5 Pt–Al (2.62 Å) and 6.5 Y–Y (3.61 Å) bonds per nm², for the two new faces together.", "The slab is bare and stoichiometric. A learned potential (PET-OMat) chose its cut and starting positions, from which r²SCAN relaxed it. A reconstruction may have been missed, and no other thickness was tried.", "The values leave out spin–orbit coupling."], "caution": "The crystal's structure or ground state is in some doubt; see the notes after the results.", "structure": {"cell": {"a": 6.915, "b": 4.419, "c": 7.701}, "sites": [["Y", "4c", 0.0266, 0.25, 0.1828], ["Pt", "4c", 0.2756, 0.25, 0.8855], ["Al", "4c", 0.1466, 0.25, 0.5653]], "relaxed_in": "r²SCAN", "starting_structure": "a calculated one from the Materials Project", "slab": {"atoms": 24, "thickness_A": 15.4, "surface_cell": {"a": 4.42, "b": 6.92, "gamma": 90.0}}}, "values": {"surface_energy_J_per_m2": 1.59, "work_function_eV": 3.2, "tensile_surface_stress_averaged_over_directions_N_per_m": 2.1, "outer_atoms_move_out_from_slab_middle_A": {"Y": -0.06}}, "ground_state": {"method": "r²SCAN", "program": "dft", "energy_above_hull_meV_per_atom": 0, "magnetic_order": "none"}, "notes_on_the_results": {"notes": ["The remaining notes are on the crystal's structure and ground state.", "Learned potentials relaxed some other structures of this formula and put them higher, and DFT didn't calculate them, so one may still be lower."]}, "run_times": {"this_property": ["The learned potential PET-OMat, first guess at the structure, which DFT may not use (12 atoms): 12 s on 4 vCPUs (AMD EPYC).", "The learned potential PET-OMat, screening and relaxations of candidate slabs, 3 runs (at most 112 atoms): from 37 s (1 face) to 4.0 min (13 faces) on 16 vCPUs, summing to 5.5 min.", "r²SCAN relaxation in a fixed cell, 3 runs (24 atoms, cell with vacuum): from 19 s (45 k-points, 4 steps) to 36 s (54 k-points, 5 steps) on 16 vCPUs (AMD EPYC), summing to 81 s.", "r²SCAN single point, 6 runs: from 16 s (12 atoms, 1,040 k-points) to 45 s (24 atoms, 104 k-points, cell with vacuum) on 16 vCPUs (AMD EPYC), summing to 2.6 min.", "Together these used 2.5 vCPU-hours.", "These runs were for 3 cuts of its faces together."]}}